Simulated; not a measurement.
{"formula": "Sc6CuIn5", "space_group": "Cmmm", "property": "altermagnetism and spin splitting", "method": {"name": "r²SCAN", "program": "dft", "known_error": "Its classing of a given order agreed with a second analysis for all 137 antiferromagnets in our tests, so it is as sure as the calculated order and structure."}, "caution": "The crystal's structure or ground state is in some doubt; see the notes after the results.", "structure": {"cell": {"a": 4.53, "b": 13.627, "c": 8.335}, "sites": [["Sc", "4k", 0, 0, 0.2396], ["Sc", "8n", 0, 0.336, 0.2439], ["Cu", "2b", 0.5, 0, 0], ["In", "2c", 0.5, 0, 0.5], ["In", "4i", 0, 0.1628, 0], ["In", "4j", 0, 0.167, 0.5]], "relaxed_in": "r²SCAN", "starting_structure": "a calculated one from the Alexandria database"}, "values": {"is_altermagnet": false, "largest_spin_moment_within_a_sphere_μB": 0.27}, "ground_state": {"method": "r²SCAN", "program": "dft", "energy_above_hull_meV_per_atom": 48, "magnetic_order": "antiferromagnetic", "kind_of_order_is_decided_in_this_method": false}, "notes_on_the_results": {"notes": ["In the calculated order, spins are parallel out to 3.26 Å, and opposed in all of the Sc1–Sc1 pairs at 3.99 Å and in all of the Sc2–Sc2 pairs at 4.07 Å. An element's sites are numbered as they come in the structure. The real crystal's pattern can be another.", "It isn't an altermagnet, since an inversion takes one spin's atoms to the other's, which makes the two spins' bands the same at every k-point. None of the orders that were searched is one.", "The remaining notes are on the crystal's structure and ground state.", "The magnetic order is undecided, since the lowest states are too close to rank with confidence. DFT often gives a metal weak moments that the real one lacks, so this one's may not be real."]}}